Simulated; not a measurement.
{"material": "amorphous Al₀.₈Ca₀.₂O₁.₄ on GaP", "family": "amorphous insulators on silicon, germanium and other cubic channels", "design": {"channel": "GaP", "host": "Al", "guest": "Ca", "share": 0.2, "nitrogen": 0}, "what": "one periodic stack of amorphous Al₀.₈Ca₀.₂O₁.₄ and GaP(001), with two interfaces", "formula": "Al48Ca12Ga48O96P40", "method": "A stack is periodic, with two abrupt interfaces on GaP(001), and has no native oxide, interlayer, hydrogen or fixed charge. Both of the channel's faces end in Ga. The insulator has just enough extra anions to take the electrons of the faces' cut bonds. The insulator was melted and quenched between the faces by the learned potential PET-MAD, with every mass set to 25 u, under restraints that keep the channel whole, its back bonds free of anions, the anions apart and the film unpolarised. Then r²SCAN relaxed it for up to about eight steps at one k-point, with the channel's inner planes held, and lined up the two sides by the potentials at their atoms. The insulator's edges are medians over 6 cells of the glass alone, which PET-MAD quenched and r²SCAN relaxed. They are from PBE0 with 1/ε∞ of exact exchange, in one snapshot of PET-MAD's zero-point and 300 K vibrations. The channel's edges are HSE06's at r²SCAN's lattice, with the valence edge raised as spin–orbit coupling raises r²SCAN's. The code is our DFT code, but for the channel's lattice and spin–orbit shift and the glass's ε∞, which are VASP's.", "check_against_measurements": {"summary": "This method failed its check, against internal photoemission from one group on 12 channels and photoemission from seven groups on silicon. Between channels, a change in the insulator's conduction edge over the channel's valence edge was 0.68 eV off (root mean square), where 0.5 was allowed and predicting no change gives 0.70. A change of insulator was 0.69 eV off for electrons, against 0.64, and 0.87 for holes, against 0.92. Without silica, both were about twice as far off as predicting no change. Against internal photoemission, the conduction edges of insulators other than silica lay 0.5 eV too low on silicon, on average, and 0.5 eV too high on germanium. Barriers for holes were 0.7 eV too high on average, and Al₂O₃'s and HfO₂'s on silicon 0.9 to 2.3 eV too high. Nine of the alloy channels weren't compared, SiGe among them. The channel's gap, which the barrier for electrons subtracts, is unchecked, as are the density, the permittivity and the bonds.", "properties": {}}, "caveats": ["The potential feels no long-range field, and it sets where the ions near the interface end up, and so the interface's dipole. Melting eight pairs again in r²SCAN moved their mean barriers by up to 0.7 eV, and the standard errors leave that out.", "A stack has a gap if r²SCAN gives it over 0.3 eV at its one k-point. The others are averaged in, and the mean is unsound if they are the majority.", "By our own rule, a cell is partly crystallised if its cations' strongest Bragg peak is over half a perfect crystal's. Glassy ones have 0.15 to 0.4 of it, and some lie between.", "The hybrid's gaps of these glasses can miss those of real films by about 2 eV either way. Silica's is 9.9 eV against a measured 8.9 (Afanas'ev and Stesmans, 2000)."], "against_photoemission": "This very pair wasn't compared. In the check's Al₂O₃ on GaP, the insulator's conduction edge over the channel's valence edge is 0.21 eV below one group's measured value, and the barrier for holes is 1.27 eV above what follows from that group's gap of the insulator. This design may miss by another amount.", "this_stack": {"electron_barrier_ev": 2.399, "hole_barrier_ev": 2.348, "r2scan_gap_at_one_k_point_ev": 2.174}, "mean_of_all_stacks": {"electron_barrier_ev": 1.882, "hole_barrier_ev": 2.866, "percent_with_a_gap": 100.0}, "partly_crystallised": false, "strongest_bragg_peak_of_the_cations": 0.209, "mean_atom_of_the_channel_faces": {"bonds_to_insulator_anions": 1.875, "bonds_to_insulator_cations": 0.188, "bonds_along_the_face": 0.0, "share_with_under_four_bonds": 0.125}, "largest_force_left_ev_angstrom": 0.07, "quench_ps": 13.8, "structure_from_learned_potential": {"lattice_angstrom": [[10.9, 0.0, 0.0], [0.0, 10.9, 0.0], [0.0, 0.0, 32.849]], "sites_fractional": [["Ga", 0.983, 0.9814, 0.4146], ["Ga", 0.2656, 0.2546, 0.4136], ["Ga", 0.037, 0.5189, 0.422], ["Ga", 0.2267, 0.7212, 0.4041], ["Ga", 0.5419, 0.0185, 0.4136], ["Ga", 0.7448, 0.2501, 0.4106], ["Ga", 0.4917, 0.4694, 0.4167], ["Ga", 0.7658, 0.773, 0.4088], ["P", 0.1266, 0.3754, 0.3762], ["P", 0.3819, 0.1168, 0.3751], ["P", 0.1253, 0.8788, 0.3729], ["P", 0.3882, 0.6217, 0.3753], ["P", 0.6249, 0.3767, 0.3703], ["P", 0.8802, 0.1254, 0.3735], ["P", 0.6324, 0.8818, 0.3686], ["P", 0.8845, 0.6205, 0.377], ["Ga", 0.0023, 0.2536, 0.3326], ["Ga", 0.2543, 0.0021, 0.3317], ["Ga", 0.9987, 0.748, 0.3317], ["Ga", 0.2521, 0.499, 0.3327], ["Ga", 0.4991, 0.2478, 0.3316], ["Ga", 0.757, 0.0075, 0.3296], ["Ga", 0.5015, 0.7518, 0.3314], ["Ga", 0.754, 0.5034, 0.3323], ["P", 0.125, 0.125, 0.2903], ["P", 0.375, 0.375, 0.2903], ["P", 0.125, 0.625, 0.2903], ["P", 0.375, 0.875, 0.2903], ["P", 0.625, 0.125, 0.2903], ["P", 0.875, 0.375, 0.2903], ["P", 0.625, 0.625, 0.2903], ["P", 0.875, 0.875, 0.2903], ["Ga", 0.0, 0.0, 0.2489], ["Ga", 0.25, 0.25, 0.2489], ["Ga", 0.0, 0.5, 0.2489], ["Ga", 0.25, 0.75, 0.2489], ["Ga", 0.5, 0.0, 0.2489], ["Ga", 0.75, 0.25, 0.2489], ["Ga", 0.5, 0.5, 0.2489], ["Ga", 0.75, 0.75, 0.2489], ["P", 0.125, 0.375, 0.2074], ["P", 0.375, 0.125, 0.2074], ["P", 0.125, 0.875, 0.2074], ["P", 0.375, 0.625, 0.2074], ["P", 0.625, 0.375, 0.2074], ["P", 0.875, 0.125, 0.2074], ["P", 0.625, 0.875, 0.2074], ["P", 0.875, 0.625, 0.2074], ["Ga", 0.0, 0.25, 0.1659], ["Ga", 0.25, 0.0, 0.1659], ["Ga", 0.0, 0.75, 0.1659], ["Ga", 0.25, 0.5, 0.1659], ["Ga", 0.5, 0.25, 0.1659], ["Ga", 0.75, 0.0, 0.1659], ["Ga", 0.5, 0.75, 0.1659], ["Ga", 0.75, 0.5, 0.1659], ["P", 0.125, 0.125, 0.1244], ["P", 0.375, 0.375, 0.1244], ["P", 0.125, 0.625, 0.1244], ["P", 0.375, 0.875, 0.1244], ["P", 0.625, 0.125, 0.1244], ["P", 0.875, 0.375, 0.1244], ["P", 0.625, 0.625, 0.1244], ["P", 0.875, 0.875, 0.1244], ["Ga", 0.0087, 0.9909, 0.0802], ["Ga", 0.2511, 0.2461, 0.0805], ["Ga", 0.0059, 0.4944, 0.0823], ["Ga", 0.2532, 0.7477, 0.0807], ["Ga", 0.5007, 0.0042, 0.0846], ["Ga", 0.7543, 0.2449, 0.0832], ["Ga", 0.4963, 0.5065, 0.0831], ["Ga", 0.7568, 0.7442, 0.0835], ["P", 0.1219, 0.3655, 0.0377], ["P", 0.3895, 0.1279, 0.0394], ["P", 0.134, 0.8645, 0.0348], ["P", 0.3828, 0.6309, 0.0368], ["P", 0.6236, 0.3762, 0.0455], ["P", 0.8882, 0.1246, 0.0393], ["P", 0.6271, 0.8757, 0.0466], ["P", 0.8921, 0.6287, 0.041], ["Ga", 0.986, 0.2588, 0.99], ["Ga", 0.2807, 0.9868, 0.9989], ["Ga", 0.0373, 0.7139, 0.99], ["Ga", 0.2483, 0.4983, 0.9995], ["Ga", 0.4883, 0.2843, 0.9987], ["Ga", 0.7431, 0.0084, 0.0082], ["Ga", 0.5018, 0.7802, 0.9981], ["Ga", 0.7725, 0.484, 0.0107], ["Al", 0.5214, 0.6228, 0.6956], ["Ca", 0.089, 0.6098, 0.5233], ["O", 0.5736, 0.3115, 0.9457], ["O", 0.5493, 0.8643, 0.8941], ["Ca", 0.5497, 0.8726, 0.6242], ["O", 0.0035, 0.8172, 0.8611], ["Al", 0.9245, 0.8739, 0.8183], ["O", 0.9524, 0.2642, 0.8373], ["O", 0.4776, 0.4766, 0.7885], ["Al", 0.1275, 0.3835, 0.6126], ["O", 0.1753, 0.0529, 0.5353], ["O", 0.3771, 0.3499, 0.8859], ["O", 0.2175, 0.1271, 0.6488], ["O", 0.4084, 0.8985, 0.9694], ["O", 0.3623, 0.3848, 0.9755], ["Ca", 0.3857, 0.2927, 0.499], ["Al", 0.4455, 0.4141, 0.9297], ["Al", 0.2733, 0.6722, 0.7372], ["O", 0.3129, 0.5775, 0.8535], ["O", 0.9902, 0.4202, 0.6391], ["Al", 0.4877, 0.0739, 0.5648], ["Al", 0.7668, 0.262, 0.7233], ["O", 0.9613, 0.959, 0.6785], ["Ca", 0.505, 0.1355, 0.7733], ["O", 0.2707, 0.9041, 0.8954], ["O", 0.9884, 0.968, 0.9355], ["O", 0.8897, 0.5966, 0.7559], ["O", 0.6263, 0.5449, 0.5454], ["Ca", 0.0996, 0.5007, 0.6974], ["Al", 0.6372, 0.1986, 0.6393], ["Al", 0.6695, 0.762, 0.8598], ["O", 0.7499, 0.838, 0.5142], ["O", 0.3746, 0.3648, 0.4344], ["Al", 0.8409, 0.6007, 0.8069], ["Al", 0.1643, 0.9574, 0.7768], ["O", 0.5512, 0.7115, 0.8253], ["Al", 0.2428, 0.2313, 0.7913], ["Al", 0.3874, 0.7861, 0.5442], ["O", 0.016, 0.2208, 0.9361], ["O", 0.7544, 0.5277, 0.6116], ["O", 0.0253, 0.0108, 0.4674], ["O", 0.3438, 0.1536, 0.8249], ["O", 0.5881, 0.6635, 0.6494], ["O", 0.3236, 0.7101, 0.7858], ["O", 0.7782, 0.8641, 0.8917], ["O", 0.8266, 0.3812, 0.5318], ["Al", 0.7708, 0.7308, 0.6395], ["O", 0.1434, 0.1271, 0.8796], ["O", 0.2446, 0.9411, 0.8201], ["O", 0.4827, 0.7242, 0.5033], ["Al", 0.3435, 0.5273, 0.5777], ["O", 0.8625, 0.8814, 0.4384], ["O", 0.6913, 0.7429, 0.589], ["O", 0.7528, 0.291, 0.619], ["O", 0.4087, 0.7371, 0.7091], ["Al", 0.1143, 0.1247, 0.492], ["Ca", 0.2036, 0.7616, 0.8489], ["O", 0.8655, 0.0436, 0.6148], ["O", 0.2024, 0.3596, 0.8165], ["Ca", 0.9738, 0.7771, 0.7188], ["O", 0.8193, 0.3448, 0.4475], ["Al", 0.7856, 0.5635, 0.7171], ["Ca", 0.1058, 0.0975, 0.7022], ["O", 0.8391, 0.3428, 0.9822], ["O", 0.5672, 0.2609, 0.8326], ["O", 0.9371, 0.5364, 0.8435], ["Al", 0.9523, 0.1553, 0.7945], ["Al", 0.2726, 0.0374, 0.8614], ["O", 0.4625, 0.9179, 0.5584], ["O", 0.6287, 0.1522, 0.4369], ["Al", 0.3768, 0.116, 0.644], ["O", 0.5321, 0.1535, 0.5206], ["Al", 0.8055, 0.0123, 0.6647], ["Al", 0.6087, 0.3782, 0.7986], ["O", 0.7213, 0.5168, 0.9583], ["O", 0.9899, 0.484, 0.4743], ["O", 0.4803, 0.2432, 0.6551], ["Al", 0.5061, 0.5616, 0.5098], ["Al", 0.6417, 0.0897, 0.4879], ["Al", 0.856, 0.3953, 0.8461], ["O", 0.0966, 0.2441, 0.5879], ["Ca", 0.6124, 0.7956, 0.7675], ["O", 0.7904, 0.4082, 0.6964], ["O", 0.7104, 0.6317, 0.8864], ["O", 0.1416, 0.6407, 0.4415], ["Al", 0.4438, 0.218, 0.8631], ["Al", 0.6147, 0.8078, 0.4862], ["Al", 0.0543, 0.2653, 0.883], ["Al", 0.1238, 0.9037, 0.5474], ["O", 0.184, 0.5021, 0.5786], ["O", 0.6393, 0.2887, 0.7544], ["Al", 0.8292, 0.4158, 0.6427], ["Al", 0.3911, 0.9094, 0.7136], ["O", 0.1176, 0.4102, 0.8915], ["Al", 0.8323, 0.773, 0.5579], ["Al", 0.1868, 0.1116, 0.5932], ["Ca", 0.8837, 0.1966, 0.5682], ["Al", 0.5843, 0.601, 0.5987], ["O", 0.6706, 0.7077, 0.4484], ["O", 0.7246, 0.8746, 0.6639], ["O", 0.035, 0.8607, 0.778], ["O", 0.2266, 0.7845, 0.5359], ["O", 0.1147, 0.9547, 0.5992], ["Al", 0.8769, 0.938, 0.4925], ["Ca", 0.9623, 0.5438, 0.9123], ["Al", 0.669, 0.8901, 0.9293], ["O", 0.8506, 0.6477, 0.6774], ["Al", 0.9342, 0.8476, 0.9082], ["O", 0.2601, 0.5111, 0.7391], ["Al", 0.6303, 0.6204, 0.931], ["O", 0.1454, 0.6948, 0.7067], ["Ca", 0.7662, 0.541, 0.4722], ["O", 0.2147, 0.0906, 0.9642], ["O", 0.3764, 0.4841, 0.5267], ["O", 0.9071, 0.7892, 0.6085], ["Al", 0.415, 0.9324, 0.9146], ["O", 0.246, 0.3947, 0.6505], ["O", 0.6424, 0.6234, 0.7305], ["O", 0.8754, 0.6245, 0.5387], ["O", 0.4614, 0.469, 0.698], ["O", 0.2326, 0.1859, 0.463], ["O", 0.5068, 0.9532, 0.747], ["O", 0.3453, 0.2641, 0.7502], ["O", 0.1169, 0.1254, 0.7776], ["O", 0.3537, 0.1316, 0.5884], ["Al", 0.4213, 0.6178, 0.816], ["Al", 0.2483, 0.4332, 0.8605], ["Al", 0.7816, 0.5084, 0.5594], ["O", 0.7448, 0.4566, 0.811], ["O", 0.8173, 0.3696, 0.8965], ["O", 0.6885, 0.0206, 0.958], ["O", 0.4628, 0.4686, 0.6101], ["O", 0.631, 0.7578, 0.961], ["Al", 0.7325, 0.3612, 0.9403], ["O", 0.5663, 0.9518, 0.4667], ["O", 0.9465, 0.7261, 0.9436], ["O", 0.9712, 0.8641, 0.5319], ["Al", 0.9184, 0.3435, 0.4895], ["O", 0.4844, 0.564, 0.9285], ["O", 0.8784, 0.0237, 0.8103], ["Al", 0.386, 0.4203, 0.7461], ["O", 0.7258, 0.1452, 0.684], ["O", 0.4199, 0.9762, 0.6655], ["Al", 0.9756, 0.928, 0.6238], ["O", 0.4243, 0.6727, 0.5809], ["O", 0.5907, 0.0814, 0.6062], ["O", 0.4186, 0.0837, 0.8922], ["O", 0.2412, 0.9539, 0.7298], ["Al", 0.4069, 0.3915, 0.6538], ["O", 0.7916, 0.7617, 0.8139], ["O", 0.7925, 0.0748, 0.5033], ["O", 0.01, 0.2318, 0.5069], ["O", 0.1345, 0.5867, 0.9708], ["O", 0.5633, 0.4897, 0.4664], ["Al", 0.0979, 0.0755, 0.9302], ["O", 0.9013, 0.2133, 0.7469]]}, "structure_after_r2scan": {"lattice_angstrom": [[10.9, 0.0, 0.0], [0.0, 10.9, 0.0], [0.0, 0.0, 32.849]], "sites_fractional": [["Ga", 0.9747, 0.9804, 0.4164], ["Ga", 0.2566, 0.2545, 0.4142], ["Ga", 0.0274, 0.5225, 0.4231], ["Ga", 0.2228, 0.7227, 0.4061], ["Ga", 0.5315, 0.0199, 0.4141], ["Ga", 0.7365, 0.2493, 0.4121], ["Ga", 0.4829, 0.4695, 0.4171], ["Ga", 0.7569, 0.7732, 0.4103], ["P", 0.12, 0.3777, 0.3768], ["P", 0.3755, 0.1185, 0.3751], ["P", 0.1204, 0.8798, 0.3742], ["P", 0.3829, 0.6228, 0.3756], ["P", 0.6203, 0.3776, 0.371], ["P", 0.8751, 0.1261, 0.3748], ["P", 0.6268, 0.8838, 0.3692], ["P", 0.8786, 0.6232, 0.3775], ["Ga", 0.9997, 0.2523, 0.3331], ["Ga", 0.2512, 0.0001, 0.3319], ["Ga", 0.9971, 0.7473, 0.3323], ["Ga", 0.2493, 0.498, 0.3332], ["Ga", 0.4974, 0.2472, 0.3318], ["Ga", 0.7551, 0.0062, 0.3302], ["Ga", 0.4999, 0.7509, 0.3316], ["Ga", 0.752, 0.5022, 0.3327], ["P", 0.125, 0.125, 0.2903], ["P", 0.375, 0.375, 0.2903], ["P", 0.125, 0.625, 0.2903], ["P", 0.375, 0.875, 0.2903], ["P", 0.625, 0.125, 0.2903], ["P", 0.875, 0.375, 0.2903], ["P", 0.625, 0.625, 0.2903], ["P", 0.875, 0.875, 0.2903], ["Ga", 0.0, 0.0, 0.2489], ["Ga", 0.25, 0.25, 0.2489], ["Ga", 0.0, 0.5, 0.2489], ["Ga", 0.25, 0.75, 0.2489], ["Ga", 0.5, 0.0, 0.2489], ["Ga", 0.75, 0.25, 0.2489], ["Ga", 0.5, 0.5, 0.2489], ["Ga", 0.75, 0.75, 0.2489], ["P", 0.125, 0.375, 0.2074], ["P", 0.375, 0.125, 0.2074], ["P", 0.125, 0.875, 0.2074], ["P", 0.375, 0.625, 0.2074], ["P", 0.625, 0.375, 0.2074], ["P", 0.875, 0.125, 0.2074], ["P", 0.625, 0.875, 0.2074], ["P", 0.875, 0.625, 0.2074], ["Ga", 0.0, 0.25, 0.1659], ["Ga", 0.25, 0.0, 0.1659], ["Ga", 0.0, 0.75, 0.1659], ["Ga", 0.25, 0.5, 0.1659], ["Ga", 0.5, 0.25, 0.1659], ["Ga", 0.75, 0.0, 0.1659], ["Ga", 0.5, 0.75, 0.1659], ["Ga", 0.75, 0.5, 0.1659], ["P", 0.125, 0.125, 0.1244], ["P", 0.375, 0.375, 0.1244], ["P", 0.125, 0.625, 0.1244], ["P", 0.375, 0.875, 0.1244], ["P", 0.625, 0.125, 0.1244], ["P", 0.875, 0.375, 0.1244], ["P", 0.625, 0.625, 0.1244], ["P", 0.875, 0.875, 0.1244], ["Ga", 0.0062, 0.992, 0.0802], ["Ga", 0.2485, 0.2476, 0.0807], ["Ga", 0.0035, 0.4958, 0.0823], ["Ga", 0.2505, 0.7484, 0.0811], ["Ga", 0.4996, 0.0046, 0.0845], ["Ga", 0.7525, 0.2459, 0.0832], ["Ga", 0.4949, 0.5071, 0.0834], ["Ga", 0.7542, 0.746, 0.0836], ["P", 0.116, 0.3647, 0.0383], ["P", 0.3844, 0.1271, 0.0398], ["P", 0.1283, 0.8634, 0.0357], ["P", 0.3781, 0.6304, 0.0377], ["P", 0.6195, 0.3755, 0.046], ["P", 0.8829, 0.1246, 0.0393], ["P", 0.6227, 0.8742, 0.0464], ["P", 0.8876, 0.6303, 0.0413], ["Ga", 0.977, 0.2595, 0.9904], ["Ga", 0.2688, 0.9901, 0.9997], ["Ga", 0.0303, 0.7131, 0.99], ["Ga", 0.2425, 0.4983, 0.0008], ["Ga", 0.482, 0.2832, 0.0], ["Ga", 0.7385, 0.0072, 0.0075], ["Ga", 0.4892, 0.7829, 0.9987], ["Ga", 0.765, 0.488, 0.0111], ["Al", 0.494, 0.6243, 0.6959], ["Ca", 0.0673, 0.6173, 0.5241], ["O", 0.5635, 0.3117, 0.9475], ["O", 0.531, 0.8662, 0.8947], ["Ca", 0.5262, 0.8742, 0.6249], ["O", 0.9829, 0.8195, 0.8619], ["Al", 0.9, 0.8768, 0.8199], ["O", 0.9332, 0.2668, 0.8382], ["O", 0.4518, 0.4775, 0.7885], ["Al", 0.1037, 0.3866, 0.6118], ["O", 0.1567, 0.0569, 0.5368], ["O", 0.3594, 0.3478, 0.8882], ["O", 0.1954, 0.1292, 0.65], ["O", 0.3935, 0.8999, 0.9701], ["O", 0.3523, 0.3791, 0.9781], ["Ca", 0.3736, 0.2957, 0.4991], ["Al", 0.4313, 0.4105, 0.9315], ["Al", 0.2446, 0.671, 0.738], ["O", 0.2955, 0.5768, 0.8559], ["O", 0.9656, 0.4238, 0.638], ["Al", 0.4669, 0.0757, 0.5657], ["Al", 0.7431, 0.2634, 0.7239], ["O", 0.9375, 0.9624, 0.6788], ["Ca", 0.4804, 0.1364, 0.7727], ["O", 0.2507, 0.9026, 0.8968], ["O", 0.9678, 0.9656, 0.9385], ["O", 0.8587, 0.6028, 0.7575], ["O", 0.6052, 0.5469, 0.5463], ["Ca", 0.0763, 0.5059, 0.6943], ["Al", 0.6133, 0.2015, 0.64], ["Al", 0.6435, 0.7628, 0.8602], ["O", 0.7308, 0.8428, 0.5152], ["O", 0.3665, 0.3639, 0.4345], ["Al", 0.8141, 0.6034, 0.8085], ["Al", 0.1378, 0.958, 0.7777], ["O", 0.5242, 0.7154, 0.8253], ["Al", 0.2199, 0.2308, 0.7926], ["Al", 0.3682, 0.7891, 0.5437], ["O", 0.9965, 0.2198, 0.9364], ["O", 0.7304, 0.5309, 0.6125], ["O", 0.0116, 0.013, 0.4694], ["O", 0.3208, 0.1504, 0.8257], ["O", 0.5604, 0.6661, 0.6499], ["O", 0.292, 0.7054, 0.7872], ["O", 0.7605, 0.8602, 0.8935], ["O", 0.8113, 0.3861, 0.5329], ["Al", 0.7478, 0.7326, 0.64], ["O", 0.1227, 0.1243, 0.8811], ["O", 0.2175, 0.9389, 0.821], ["O", 0.4651, 0.7271, 0.5031], ["Al", 0.3216, 0.5289, 0.5771], ["O", 0.852, 0.8825, 0.44], ["O", 0.6685, 0.7457, 0.5898], ["O", 0.7292, 0.2931, 0.6198], ["O", 0.3807, 0.7368, 0.7106], ["Al", 0.1005, 0.1289, 0.493], ["Ca", 0.1812, 0.7593, 0.8495], ["O", 0.8426, 0.0446, 0.6148], ["O", 0.1842, 0.357, 0.8197], ["Ca", 0.9454, 0.7805, 0.7193], ["O", 0.8051, 0.3472, 0.4492], ["Al", 0.7593, 0.5652, 0.7179], ["Ca", 0.0823, 0.1004, 0.7028], ["O", 0.832, 0.3482, 0.9829], ["O", 0.5425, 0.2624, 0.8327], ["O", 0.9134, 0.539, 0.8444], ["Al", 0.9294, 0.1573, 0.7957], ["Al", 0.2503, 0.0346, 0.8619], ["O", 0.4419, 0.92, 0.559], ["O", 0.6177, 0.153, 0.4378], ["Al", 0.3543, 0.1165, 0.645], ["O", 0.5155, 0.1543, 0.5217], ["Al", 0.7819, 0.0143, 0.6645], ["Al", 0.584, 0.3795, 0.7987], ["O", 0.7086, 0.5198, 0.9592], ["O", 0.9749, 0.4902, 0.4751], ["O", 0.4564, 0.2454, 0.656], ["Al", 0.4874, 0.5644, 0.51], ["Al", 0.626, 0.0911, 0.489], ["Al", 0.8346, 0.3967, 0.8466], ["O", 0.0729, 0.2448, 0.5891], ["Ca", 0.5891, 0.7977, 0.7672], ["O", 0.7684, 0.4096, 0.6971], ["O", 0.6802, 0.6302, 0.8859], ["O", 0.1346, 0.6418, 0.4425], ["Al", 0.4216, 0.2161, 0.8633], ["Al", 0.5984, 0.8093, 0.4865], ["Al", 0.0362, 0.2647, 0.8834], ["Al", 0.1049, 0.9077, 0.5483], ["O", 0.1617, 0.505, 0.5781], ["O", 0.6148, 0.2909, 0.7545], ["Al", 0.8052, 0.4181, 0.6431], ["Al", 0.3644, 0.909, 0.7144], ["O", 0.1007, 0.4085, 0.8937], ["Al", 0.8101, 0.7764, 0.559], ["Al", 0.1653, 0.114, 0.5943], ["Ca", 0.8628, 0.1989, 0.5687], ["Al", 0.5603, 0.6033, 0.5991], ["O", 0.6581, 0.7097, 0.4493], ["O", 0.7015, 0.876, 0.665], ["O", 0.0063, 0.8643, 0.7784], ["O", 0.2072, 0.7885, 0.5362], ["O", 0.0935, 0.9567, 0.6003], ["Al", 0.8609, 0.9411, 0.4938], ["Ca", 0.9469, 0.5405, 0.9127], ["Al", 0.651, 0.8926, 0.9299], ["O", 0.8251, 0.6487, 0.6783], ["Al", 0.9164, 0.8462, 0.9095], ["O", 0.2312, 0.5095, 0.7388], ["Al", 0.6111, 0.62, 0.9322], ["O", 0.1175, 0.6977, 0.7078], ["Ca", 0.7508, 0.5419, 0.4734], ["O", 0.1881, 0.0929, 0.968], ["O", 0.3575, 0.486, 0.5264], ["O", 0.8844, 0.7905, 0.6096], ["Al", 0.3959, 0.9324, 0.9149], ["O", 0.2212, 0.3986, 0.6499], ["O", 0.615, 0.624, 0.7307], ["O", 0.8533, 0.6285, 0.5396], ["O", 0.4346, 0.4702, 0.6982], ["O", 0.2205, 0.1873, 0.4638], ["O", 0.4793, 0.9524, 0.7482], ["O", 0.3201, 0.265, 0.7513], ["O", 0.0928, 0.1267, 0.7793], ["O", 0.3327, 0.1323, 0.5896], ["Al", 0.3968, 0.618, 0.8162], ["Al", 0.2315, 0.4324, 0.8628], ["Al", 0.7604, 0.512, 0.5604], ["O", 0.7199, 0.457, 0.8125], ["O", 0.8016, 0.3713, 0.8974], ["O", 0.6709, 0.0224, 0.9593], ["O", 0.4394, 0.4702, 0.6102], ["O", 0.616, 0.7592, 0.9614], ["Al", 0.7211, 0.3631, 0.9417], ["O", 0.5513, 0.9535, 0.4671], ["O", 0.9365, 0.7226, 0.9441], ["O", 0.9523, 0.8665, 0.5334], ["Al", 0.9052, 0.349, 0.4907], ["O", 0.4657, 0.5618, 0.9335], ["O", 0.8565, 0.0279, 0.8138], ["Al", 0.3592, 0.4214, 0.746], ["O", 0.7025, 0.1468, 0.6847], ["O", 0.3961, 0.9767, 0.6667], ["Al", 0.9534, 0.9298, 0.6242], ["O", 0.4029, 0.6739, 0.58], ["O", 0.5677, 0.0827, 0.6077], ["O", 0.3968, 0.0836, 0.8932], ["O", 0.2159, 0.9557, 0.7311], ["Al", 0.3821, 0.3933, 0.6536], ["O", 0.766, 0.7651, 0.816], ["O", 0.7768, 0.0779, 0.5047], ["O", 0.9968, 0.2369, 0.5074], ["O", 0.1289, 0.5868, 0.9725], ["O", 0.5489, 0.4918, 0.4675], ["Al", 0.077, 0.0741, 0.9317], ["O", 0.8755, 0.214, 0.7485]]}, "definitions": "The barrier for holes is the channel's valence edge less the insulator's, and that for electrons is the insulator's conduction edge less the channel's. By our own rule, the glass's valence edge passes over one filled level for every 20 anions, which in oxides usually puts it 0.2 to 0.7 eV under the highest, and with nitrogen can put it further. Its conduction edge passes over up to as many empty levels that are spread over fewer than ten atoms.", "run_times": ["r²SCAN and HSE06 on the channel's crystal in our DFT code (8 atoms): 15 s on 16 vCPUs (AMD EPYC).", "melt, quench and vibrations of the glass with PET-MAD, 6 runs (120 atoms): 2,624 to 3,227 s each on 4 vCPUs (AMD EPYC).", "r²SCAN relaxation of the glass in our DFT code, 6 runs (120 atoms): 98 to 275 s each on 16 vCPUs (AMD EPYC).", "levels of the glass in our DFT code, once with HSE06 and twice with dielectric-dependent PBE0, 6 runs (120 atoms): 168 to 495 s each on 16 vCPUs (AMD EPYC, Intel Xeon).", "melt and quench of the insulator on the channel with PET-MAD, 10 runs (244 atoms): 553 to 1,349 s each on 16 vCPUs (AMD EPYC, Intel Xeon).", "r²SCAN relaxation of the stack in our DFT code, 10 runs (244 atoms): 131 to 268 s each on 16 vCPUs (AMD EPYC, Intel Xeon)."]}